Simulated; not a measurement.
{"formula": "ZrCuSiAs", "space_group": "P4/nmm", "property": "electron–phonon coupling and superconductivity", "method": {"name": "Harmonic phonons and their coupling to the electrons by linear response in r²SCAN, without spin–orbit coupling, and then the isotropic Eliashberg equations, with an assumed μ* of 0.13, the conventional value (arXiv:cond-mat/9604124), which we take at the phonons' root mean square energy", "program": "dft", "known_error": "In our tests on 39 superconductors it gave 0.3 to 5.5 times the measured transition temperature, and typically 1.3 times, on 20 its λ was typically 1.5 times the value inferred from experiment, and a few metals that hardly superconduct, or don't, got transitions of up to 12 K."}, "notes": ["The mesh of phonons stands for a supercell 14 Å wide. The electrons' smearing of 0.4 eV, with which the phonons were calculated, can hide a weak charge-density wave. For the sums over the Fermi surface, the phonons and their coupling were interpolated onto a much denser mesh.", "With an eighth of the points on the mesh for the Fermi surface, λ comes out within 1%. The full mesh's density of states is within 3% of the converged one. The phonons' own mesh wasn't refined. At q = (0, 0, 0.5), q = (0.5, 0, 0.5) and q = (0.5, 0.5, 0.5) in the reciprocal axes of the cell that is given, where a distortion would double the primitive cell, the phonons are merely interpolated, so an instability there could be missed.", "A transition temperature of zero means that none was found down to 0.1 K."], "structure": {"origin_choice": 2, "cell": {"a": 3.65, "c": 9.707}, "sites": [["Zr", "2c", 0.25, 0.25, 0.2785], ["Cu", "2a", 0.75, 0.25, 0], ["Si", "2b", 0.75, 0.25, 0.5], ["As", "2c", 0.25, 0.25, 0.8245]], "relaxed_in": "r²SCAN", "starting_structure": "a calculated one from the Materials Project"}, "values": {"electron_phonon_coupling_lambda": 0.18, "lambda_by_the_element_that_moves": {"Zr": 0.05, "Cu": 0.03, "Si": 0.07, "As": 0.04}, "three_lowest_branches_share_of_lambda_percent": 8, "most_strongly_coupled_share_of_the_zone_that_gives_half_of_lambda_percent": 38, "superconducting_temperature_K": 0.0, "superconducting_temperature_at_other_mu_star_K": {"0.10": 0, "0.16": 0}, "superconducting_temperature_anisotropic_K": 0.0, "sommerfeld_coefficient_with_phonon_enhancement_mJ_per_K2_per_mol_of_formula_units": 1.6, "states_of_both_spins_at_fermi_level_per_eV_per_atom": 0.15, "plasma_energy_eV": 3.3, "root_mean_square_fermi_speed_1e6_m_per_s": 0.68, "coupling_weighted_logarithmic_mean_phonon_energy_meV": 26, "coupling_weighted_root_mean_square_phonon_energy_meV": 29, "lambda_times_mean_square_phonon_energy_meV2": 150, "phonon_energy_below_which_half_of_lambda_lies_meV": 29, "highest_phonon_energy_meV": 41}, "ground_state": {"method": "r²SCAN", "program": "dft", "energy_above_hull_meV_per_atom": 14, "magnetic_order": "none"}, "run_times": {"this_property": ["r²SCAN single point, 2 runs (8 atoms): 7 s (100 k-points) and 15 s (726 k-points) on 4 vCPUs (AMD EPYC).", "r²SCAN relaxation, 2 runs (8 atoms, 5 steps): 12 s (128 k-points) and 17 s (294 k-points) on 4 vCPUs (AMD EPYC).", "r²SCAN DFPT electron–phonon coupling with its ground state, Boltzmann resistivity and Eliashberg equations (8 atoms, 128 k-points, 16-point q-mesh, 3,456-point fine k- and q-mesh): 9.4 min on 60 vCPUs (AMD EPYC).", "Together these used 9.4 vCPU-hours."]}}